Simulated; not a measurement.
{"property": "formation energy and charge levels of a defect in a 2D semiconductor or insulator", "host": "monolayer SnS₂ (1T)", "formula": "SnS2", "defect": "As on a site of Sn beside O on a site of S", "symbol": "As_Sn–O_S", "series": ["Atoms on a site of Sn, beside O on a site of S, in monolayer SnS₂, with what is put in changing", "Monolayers with As on the site of a cation beside O on the site of an anion, with the host changing"], "method": "Plane-wave PAW DFT in our DFT code, on a free-standing monolayer that repeats only in its plane, with no symmetry and no vibrations. r²SCAN+rVV10 made 72 rough relaxations in a cell of 36 sites at one k-point, from different sites, remade bonds, random moves and net spins, and from the lowest neutral shapes among 120 relaxations in a learned potential. The search had no starts from the learned potential PET-MAD. In 3,051 other cases its starts gave a neutral form over 0.1 eV (4% of a typical gap) below the other first starts' in 1.0%, and such a form of another defect in 2.4%. That test covered only neutral states. r²SCAN+rVV10 relaxed the lowest few at each charge in the main cell of 108 sites at Γ, and HSE06, which has no dispersion here, relaxed the lowest few of those, and each charge's shape at the next. r²SCAN+rVV10 also tried HSE06's lowest. rev-vdW-DF2 relaxed only r²SCAN+rVV10's lowest, or failing that HSE06's. Each of these three functionals has its own lattice, which is held. Forces were brought under 0.025 eV/Å. The charges from −2 to +2 were tried. The screened hybrid is a single point on HSE06's structure. It is r²SCAN with a share of exact exchange that follows the sheet's calculated screening, from 13% at short range to 100% at long range. Spin–orbit coupling is only in the values that name it, which are single points with any moment along the normal. Each listed charge's lowest state in the main cell was tested by our DFT code's search for lower electronic states. A charged cell is corrected to a lone defect by our own form of the dielectric-slab correction (after Komsa and others, Phys. Rev. X 4, 031044), with r²SCAN+rVV10's static polarisabilities and the far atoms' potentials. The large cell has 192 sites.", "lab_check_and_known_error": "This kind missed its lab check for levels, sites and ionisation energies, and passed it for the type of doping. The levels were measured by tunnelling in Mo and W dichalcogenides on substrates, while these sheets are free, and are themselves uncertain by 0.1 to 0.35 eV. With spin–orbit shifts added, HSE06's one-electron levels missed 21 measured depths by 0.30 eV on average (14% of the gap, against a mark of 10%), mostly by being shallower, and ordered 87% of clearly different pairs rightly. Its charge transition levels missed 12 by 0.29 eV (15%), the screened hybrid's by 0.27 (14%), and both ordered only 55% rightly. HSE06 had the measured type of doping in 24 of 26 cases, and the site, shape or spin in 10 of 14, some of them measured on thicker crystals, and two hosts' ionisation energies missed by 3% on average. Before doubtful measurements were set aside those were 25 of 29, 10 of 15 and, for three hosts, 6%. No formation energy was checked against a measurement. In r²SCAN+rVV10, and mostly in Mo and W dichalcogenides, a cell about twice as large moved formation energies and levels by 0.02 eV on average (under 1% of the mean energy or gap), though a shallow carrier's can move by 0.2. In that functional VASP repeated 49 formation energies to 0.02 eV on average (0.7% of their mean size), and 99 levels to under 0.01 eV (0.3% of the gap). In 59 cases from across this kind, a search with three times the starts found an HSE06 state that was over 0.1 eV lower (4% of a typical gap) at 10 of 195 charges, by up to 0.85 eV, though at none in a Mo or W dichalcogenide.", "definitions": "A defect counts as named while its guests stay near their sites and no other atom leaves its own by most of a bond. Other defects of the same atoms, such as swaps, weren't searched in full. Charge transition levels are thermodynamic, between the lowest shapes and spins found at each charge, and include the weakly screened energy of charging a sheet in vacuum. Of the band gaps, only the screened hybrid's and G₀W₀'s have that energy too, so a level just beyond another method's edge (a negative depth) can be inside a free sheet's gap. The screened hybrid's depths can be a few tenths of an eV too large, as its gap is mostly wider than G₀W₀'s and lacks spin–orbit coupling. A substrate or a dielectric would narrow the gap, and make donors and acceptors shallower. A carrier spreads over the cell if its mean weight on the outer half of the atoms is over 60% of that on all. A charge that is only such a carrier isn't counted, and a method that doesn't hold a charge has no value for its levels. A defect that is positive at mid-gap acts as a donor, and one that is negative as an acceptor, while a neutral one may still be a deep trap. There two charges are given where a level lies within 0.1 eV, and a neutral defect's spread carrier counts as given up. The screening length is 2π times the in-plane polarisability. One-electron levels are Kohn–Sham eigenvalues above that method's valence band, aligned by the far atoms with no charge correction. They're among the ten bands on either side of the last filled one, less those that spread over the cell. Without spin or spin–orbit coupling each holds two electrons. HSE06's solid reservoirs have r²SCAN+rVV10's cells, which are scaled to its own minimum unless they hold layers, chains or molecules. In a limit that is rich in one of the host's elements, the monolayer sets the other's, and no further compound is considered. A method in which the monolayer is unstable against its elements has no such limits. Heights count from the bent sheet, and nearest atoms are in Å from the defect's middle, with z along the normal. Moments are Hirshfeld's. A small v is a vacancy.", "notes": ["As_Sn–O_S(+2) is counted, in r²SCAN+rVV10 and the runs that start from it, with another shape. There: One As lies 0.38 Å along the normal and 0.42 Å sideways from a site of Sn, with 1 O at 1.88 Å and 4 S at 2.22, 2.27, 2.29 and 2.52 Å. From it, that site's other neighbours are 1 S at 3.51 Å. One O lies 0.92 Å inwards and 0.22 Å sideways from a site of S, with 1 As at 1.88 Å and 2 Sn at 2.20 and 2.31 Å. The two sites are 2.57 Å apart. The sheet bends by 0.2 Å across the cell. The As and the O are 1.88 Å apart.", "At the charge -2, r²SCAN+rVV10 didn't hold a further electron at the defect."], "host_values": {"lattice_constants_Å": {"HSE06": [3.66], "r²SCAN+rVV10": [3.655], "rev-vdW-DF2": [3.683]}, "bonds_in_HSE06_Å": {"Sn–S": [2.56]}, "band_gap_eV": {"HSE06": 2.52, "screened hybrid": 3.58, "r²SCAN+rVV10": 1.95, "rev-vdW-DF2": 1.48, "r²SCAN+rVV10 with spin–orbit coupling": 1.96, "G₀W₀ from r²SCAN, on HSE06's structure": 3.38}, "valence_band_from_the_vacuum_eV": {"HSE06": -7.44, "screened hybrid": -8.03, "r²SCAN+rVV10": -7.11, "rev-vdW-DF2": -6.95, "r²SCAN+rVV10 with spin–orbit coupling": -7.11}, "static_screening_length_in_r²SCAN+rVV10_Å": 46.2, "carriers_trapped_by_the_perfect_sheet": {"about": "In the same cells and methods, the sheet with no defect was searched for a pair of holes or of electrons that traps itself, from joined atoms and broken bonds, and in HSE06 for a single carrier, from a few distortions. A positive depth means that they are lower trapped than in the band, and a negative one that the state is metastable. No barrier to trapping was calculated, and none of this was checked against a measurement.", "states": [{"carriers": "two holes", "structure_in_HSE06": "Of the host's atoms, these have drawn together: S–S from 3.66 to 2.11 Å. Of the host's atoms, these have drawn apart: S–Sn from 2.56 to 3.73 Å and S–Sn from 2.56 to 3.74 Å. The sheet bends by 0.2 Å across the cell.", "transition": "(+2/0)", "above_the_valence_band_eV": {"HSE06": 0.08, "screened hybrid": 0.51, "r²SCAN+rVV10": -0.37}}]}, "formation_energy_eV_per_formula_unit": {"HSE06": -1.36, "r²SCAN+rVV10": -1.38, "rev-vdW-DF2": -1.11}}, "formation_energy_when_neutral_eV": {"from solid As (R-3m), O₂ gas, α-Sn and α-S": {"HSE06": 0.99, "r²SCAN+rVV10": 0.77, "rev-vdW-DF2": 0.41, "r²SCAN+rVV10 in the large cell": 0.78}, "on the two limits": "They are lower bounds, since a guest's own compounds with the host's elements may form first, which can raise them by several eV.", "Sn-rich, with As from solid As (R-3m) and O from O₂ gas": {"HSE06": 0.31, "r²SCAN+rVV10": 0.08, "rev-vdW-DF2": -0.14}, "S-rich, with As from solid As (R-3m) and O from O₂ gas": {"HSE06": -0.37, "r²SCAN+rVV10": -0.61, "rev-vdW-DF2": -0.7}}, "energy_to_part_it_into_its_two_neutral_defects_eV": {"HSE06": -0.25, "r²SCAN+rVV10": -0.28, "rev-vdW-DF2": -0.24}, "charge_with_the_Fermi_level_at_mid_gap": {"HSE06": "0", "screened hybrid": "0", "r²SCAN+rVV10": "0", "rev-vdW-DF2": "0"}, "charges_stable_within_the_gap": {"HSE06": [1, 0, -1], "screened hybrid": [1, 0, -1]}, "charge_transition_levels": [{"transition": "(+2/+1)", "caution": "Some of these results are doubtful; see the notes after them.", "from_the_vacuum_eV": {"HSE06": -8.13, "screened hybrid": -8.25, "r²SCAN+rVV10": -8.24, "r²SCAN+rVV10 with spin–orbit coupling": -8.24, "r²SCAN+rVV10 in the large cell": -8.26}, "above_the_valence_band_eV": {"HSE06": -0.69, "screened hybrid": -0.23, "r²SCAN+rVV10": -1.13, "r²SCAN+rVV10 with spin–orbit coupling": -1.13, "r²SCAN+rVV10 in the large cell": -1.14}, "below_the_conduction_band_eV": {"HSE06": 3.21, "screened hybrid": 3.81, "r²SCAN+rVV10": 3.08, "r²SCAN+rVV10 with spin–orbit coupling": 3.08, "r²SCAN+rVV10 in the large cell": 3.1}, "notes_on_the_results": {"caution": ["In HSE06 and the screened hybrid the perfect sheet's own level for trapped holes is deeper than this one or within 0.2 eV of it, so in this step the defect holds them little better, if at all. At the charge +2, r²SCAN+rVV10 has another shape or spin than HSE06, and rev-vdW-DF2 starts from that. At the charge +2 the carrier is lower when spread over the cell in r²SCAN+rVV10, where a higher state that holds it is counted."]}}, {"transition": "(+1/0)", "from_the_vacuum_eV": {"HSE06": -6.39, "screened hybrid": -6.51, "r²SCAN+rVV10": -6.49, "rev-vdW-DF2": -6.6, "r²SCAN+rVV10 with spin–orbit coupling": -6.49, "r²SCAN+rVV10 in the large cell": -6.48}, "above_the_valence_band_eV": {"HSE06": 1.05, "screened hybrid": 1.51, "r²SCAN+rVV10": 0.62, "rev-vdW-DF2": 0.34, "r²SCAN+rVV10 with spin–orbit coupling": 0.62, "r²SCAN+rVV10 in the large cell": 0.63}, "below_the_conduction_band_eV": {"HSE06": 1.48, "screened hybrid": 2.07, "r²SCAN+rVV10": 1.33, "rev-vdW-DF2": 1.14, "r²SCAN+rVV10 with spin–orbit coupling": 1.34, "r²SCAN+rVV10 in the large cell": 1.32}}, {"transition": "(0/-1)", "from_the_vacuum_eV": {"HSE06": -5.99, "screened hybrid": -6.04, "r²SCAN+rVV10": -5.94, "rev-vdW-DF2": -6.05, "r²SCAN+rVV10 with spin–orbit coupling": -5.94, "r²SCAN+rVV10 in the large cell": -5.92}, "above_the_valence_band_eV": {"HSE06": 1.45, "screened hybrid": 1.99, "r²SCAN+rVV10": 1.18, "rev-vdW-DF2": 0.9, "r²SCAN+rVV10 with spin–orbit coupling": 1.17, "r²SCAN+rVV10 in the large cell": 1.19}, "below_the_conduction_band_eV": {"HSE06": 1.07, "screened hybrid": 1.6, "r²SCAN+rVV10": 0.78, "rev-vdW-DF2": 0.58, "r²SCAN+rVV10 with spin–orbit coupling": 0.78, "r²SCAN+rVV10 in the large cell": 0.76}}], "agreement_of_the_methods": "HSE06, r²SCAN+rVV10 and rev-vdW-DF2 agree on the sign of the formation energy from the elements, and span 0.58 eV, or 59% of the largest. HSE06, screened hybrid, r²SCAN+rVV10 and rev-vdW-DF2 agree on its charge at mid-gap. From the vacuum, the 3 functionals' (+2/+1) levels span 0.12 eV, or 5% of HSE06's gap. From the vacuum, the 4 functionals' (+1/0) levels span 0.21 eV, or 8% of HSE06's gap. From the vacuum, the 4 functionals' (0/-1) levels span 0.11 eV, or 4% of HSE06's gap.", "states": [{"charge": 2, "method": "HSE06", "net_spin_μB": 1, "structure": "One As lies 0.15 Å along the normal and 0.75 Å sideways from a site of Sn, with 1 O at 1.77 Å and 3 S at 2.16 and 2.19 (×2) Å. From it, that site's other neighbours are 2 S at 3.24 and 3.77 Å. One O lies 0.76 Å inwards and 0.23 Å sideways from a site of S, with 1 As at 1.77 Å and 2 Sn at 2.22 and 2.33 Å. The two sites are 2.57 Å apart. Of the host's atoms, these have drawn apart: S–Sn from 2.56 to 3.16 Å. The sheet bends by 0.2 Å across the cell. The As and the O are 1.76 Å apart.", "largest_moments_μB": ["S 0.61", "S 0.20"], "Bader_charges_e": ["As +1.56", "O -1.24"], "one_electron_levels_in_the_gap_eV": {"HSE06": ["1.34: down, empty, 90% on S, 9% on Sn"], "r²SCAN+rVV10 with spin–orbit coupling": ["0.31: empty", "1.29 (×2): empty"]}, "charge_correction_eV": 2.36, "nearest_atoms": ["As 0.07 -0.77 -0.23", "O -0.07 0.77 0.62", "S 1.04 -2.08 1.18", "S -1.84 -0.63 -1.28", "S 1.59 -0.27 -1.72", "Sn 1.62 1.96 -0.18", "Sn -2.04 1.77 -0.11", "S -0.31 -3.61 -1.73", "S -0.27 2.86 -1.57", "S -2.38 -2.95 1.63", "Sn 3.41 -1.38 -0.11", "S 3.26 0.72 1.29", "S -3.69 0.63 1.46", "S -2.02 3.77 1.41", "S 1.54 3.87 1.40", "Sn -2.06 -4.61 -0.30", "Sn -4.02 -1.59 0.28", "Sn 1.44 -4.75 -0.46"], "next_states_found": [{"higher_by_eV": {"HSE06": 0.03}, "net_spin_μB": 1, "structure": "One As lies 0.61 Å along the normal and 0.29 Å sideways from a site of Sn, with 1 O at 1.68 Å and 3 S at 2.18, 2.21 and 2.23 Å. From it, that site's other neighbours are 2 S at 3.35 and 3.47 Å. One O lies 0.84 Å inwards and 0.76 Å sideways from a site of S, with 1 As at 1.68 Å and 1 Sn at 2.35 Å. From it, that site's other neighbours are 1 Sn at 3.11 Å. The two sites are 2.56 Å apart. Of the host's atoms, these have drawn apart: S–Sn from 2.56 to 3.02 Å. The sheet bends by 0.2 Å across the cell. The As and the O are 1.69 Å apart."}]}, {"charge": 1, "method": "HSE06", "net_spin_μB": 0, "structure": "One As lies 0.07 Å along the normal and 0.17 Å sideways from a site of Sn, with 1 O at 1.86 Å and 5 S at 2.38 (×2), 2.41 (×2) and 2.48 Å. One O lies 0.75 Å inwards and 0.24 Å sideways from a site of S, with 1 As at 1.86 Å and 2 Sn at 2.29 Å. The two sites are 2.56 Å apart. The As and the O are 1.86 Å apart.", "Bader_charges_e": ["As +1.54", "O -1.22"], "one_electron_levels_in_the_gap_eV": {"HSE06": ["1.90: empty, 70% on S, 17% on As, 9% on Sn, 5% on O"], "r²SCAN+rVV10 with spin–orbit coupling": ["1.19 (×2): empty"]}, "charge_correction_eV": 0.59, "nearest_atoms": ["As 0.00 -0.85 -0.17", "O 0.00 0.85 0.59", "S -1.63 -1.86 1.28", "S 1.63 -1.86 1.28", "Sn 1.77 2.06 -0.17", "Sn -1.78 2.07 -0.17", "S -1.73 -0.06 -1.60", "S 1.73 -0.06 -1.60", "S 0.00 -2.96 -1.49", "S 0.00 3.18 -1.56", "S 1.77 4.11 1.37", "S -1.78 4.12 1.37", "S 3.54 1.07 1.33", "S -3.54 1.07 1.34", "Sn -1.80 -4.14 -0.07", "Sn 1.80 -4.14 -0.07", "Sn -3.65 -1.03 -0.08", "Sn 3.65 -1.03 -0.08"]}, {"charge": 0, "method": "HSE06", "net_spin_μB": 1, "structure": "One As lies 0.09 Å along the normal and 0.24 Å sideways from a site of Sn, with 1 O at 1.93 Å and 5 S at 2.41 (×2), 2.61 (×2) and 2.68 Å. One O lies 0.77 Å inwards and 0.10 Å sideways from a site of S, with 1 As at 1.93 Å and 2 Sn at 2.21 Å. The two sites are 2.57 Å apart. The As and the O are 1.94 Å apart.", "largest_moments_μB": ["S 0.17", "S 0.17", "As 0.14", "S 0.13", "S 0.12", "S 0.12"], "Bader_charges_e": ["As +1.33", "O -1.23"], "one_electron_levels_in_the_gap_eV": {"HSE06": ["0.82: up, filled, 73% on S, 17% on As, 5% on O, 5% on Sn", "1.70: down, empty, 71% on S, 16% on As, 8% on Sn, 5% on O"], "r²SCAN+rVV10 with spin–orbit coupling": ["0.69: filled", "1.11: empty"]}, "nearest_atoms": ["As 0.00 -0.89 -0.18", "O 0.00 0.89 0.58", "Sn 1.76 1.99 -0.18", "Sn -1.76 1.99 -0.18", "S 1.76 -2.06 1.35", "S -1.76 -2.06 1.35", "S 1.79 -0.12 -1.60", "S -1.79 -0.12 -1.60", "S 0.00 -3.21 -1.52", "S 0.00 3.13 -1.60", "S -1.77 4.04 1.35", "S 1.77 4.04 1.35", "S -3.54 0.99 1.35", "S 3.54 0.99 1.35", "Sn 1.78 -4.22 -0.06", "Sn -1.78 -4.22 -0.05", "Sn -3.63 -1.14 -0.05", "Sn 3.63 -1.14 -0.05"], "next_states_found": [{"higher_by_eV": {"HSE06": 0.01}, "net_spin_μB": 1, "structure": "One As lies 0.19 Å along the normal and 0.05 Å sideways from a site of Sn, with 5 S at 2.33, 2.40 (×2) and 2.57 (×2) Å. One O lies 0.64 Å inwards and 0.21 Å sideways from a site of S, with 2 Sn at 2.04 Å. The two sites are 2.57 Å apart. The As and the O are 2.57 Å apart."}]}, {"charge": -1, "method": "HSE06", "net_spin_μB": 0, "structure": "One As lies 0.12 Å along the normal from a site of Sn, with 3 S at 2.39 and 2.42 (×2) Å. From it, that site's other neighbours are 2 S at 2.82 Å. One O lies 0.61 Å inwards and 0.33 Å sideways from a site of S, with 2 Sn at 2.03 Å. The two sites are 2.57 Å apart. The sheet bends by 0.1 Å across the cell. The As and the O are 2.56 Å apart.", "Bader_charges_e": ["As +1.08", "O -1.24"], "one_electron_levels_in_the_gap_eV": {"HSE06": ["0.13: filled, 92% on S, 6% on Sn", "0.72: filled, 76% on S, 15% on As, 6% on Sn"], "r²SCAN+rVV10 with spin–orbit coupling": ["0.12 (×2): filled", "0.71 (×2): filled"]}, "charge_correction_eV": 0.61, "nearest_atoms": ["As 0.00 -1.20 -0.06", "O 0.00 1.20 0.84", "Sn -1.68 1.90 -0.05", "Sn 1.68 1.90 -0.05", "S 0.00 -3.24 -1.29", "S -1.77 -0.27 -1.43", "S 1.77 -0.27 -1.43", "S 1.95 -2.37 1.60", "S -1.95 -2.36 1.60", "S 0.00 3.07 -1.62", "S -1.79 4.04 1.38", "S 1.79 4.04 1.38", "S 3.54 0.90 1.45", "S -3.54 0.90 1.45", "Sn 3.59 -1.27 0.10", "Sn -3.59 -1.27 0.10", "Sn 1.84 -4.37 0.16", "Sn -1.84 -4.37 0.16"]}], "lowest_neutral_shapes_of_the_search": [{"method": "r²SCAN+rVV10, roughly, in the small cell", "above_the_lowest_eV": 0.0, "net_spin_μB": 1, "structure": "One As lies 0.09 Å along the normal and 0.23 Å sideways from a site of Sn, with 1 O at 1.97 Å and 5 S at 2.40 (×2), 2.65 and 2.67 (×2) Å. One O lies 0.77 Å inwards and 0.07 Å sideways from a site of S, with 1 As at 1.97 Å and 2 Sn at 2.20 Å. The two sites are 2.57 Å apart. The As and the O are 1.97 Å apart."}, {"method": "r²SCAN+rVV10, roughly, in the small cell", "above_the_lowest_eV": 0.01, "net_spin_μB": 1, "structure": "One As lies 0.17 Å along the normal from a site of Sn, with 5 S at 2.37, 2.41 (×2), 2.60 and 2.62 Å. One O lies 0.66 Å inwards and 0.17 Å sideways from a site of S, with 2 Sn at 2.06 Å. The two sites are 2.57 Å apart. The As and the O are 2.48 Å apart."}], "run_times": ["r²SCAN+rVV10 single point in our DFT code (36 atoms): 12 s on 4 vCPUs (AMD EPYC).", "r²SCAN+rVV10 rough relaxations of the search, up to eight in turn, in our DFT code, 16 runs (36 atoms): 69 to 1,201 s each on 4 vCPUs (AMD EPYC 9755).", "relaxations with a learned potential, and not DFT (36 atoms): 9 s on one shared H100.", "r²SCAN+rVV10 single point in our DFT code, 6 runs (108 atoms): 35 to 183 s each on 16 vCPUs (AMD EPYC, AMD EPYC 9755).", "r²SCAN+rVV10 relaxation in our DFT code, 10 runs (108 atoms): 197 to 548 s each on 16 vCPUs (AMD EPYC 9755).", "HSE06 single point in our DFT code (108 atoms): 15 s on one H200.", "HSE06 relaxation in our DFT code, 12 runs (108 atoms): 14 to 36 s each on one H100.", "HSE06 search for a lower electronic state in our DFT code, 6 runs (108 atoms): 34 to 41 s each on one H100.", "r²SCAN+rVV10 search for a lower electronic state in our DFT code, 5 runs (108 atoms): 213 to 484 s each on 16 vCPUs (AMD EPYC 9755, Intel Xeon 6975P-C).", "screened hybrid single point in our DFT code (108 atoms): 28 s on one H200.", "screened hybrid single point with a search for a lower electronic state in our DFT code, 4 runs (108 atoms): 47 to 127 s each on one H100.", "rev-vdW-DF2 single point in our DFT code (108 atoms): 37 s on 16 vCPUs (AMD EPYC).", "rev-vdW-DF2 relaxation with a search for a lower electronic state in our DFT code, 4 runs (108 atoms): 124 to 596 s each on 16 vCPUs (AMD EPYC 9755).", "r²SCAN+rVV10 spin–orbit single point in our DFT code (108 atoms): 14 s on one H200.", "r²SCAN+rVV10 spin–orbit single point with a search for a lower electronic state in our DFT code, 4 runs (108 atoms): 13 to 31 s each on one H100.", "r²SCAN+rVV10 single point in our DFT code (192 atoms): 12 s on one H100.", "r²SCAN+rVV10 relaxation in our DFT code, 4 runs (192 atoms): 17 to 46 s each on one H100."]}